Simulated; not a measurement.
{"formula": "SrPd2Pt3", "space_group": "P6/mmm", "property": "Bader charges", "method": {"name": "r²SCAN, with Bader's analysis of the density", "program": "our DFT code", "known_error": "In our tests on over 100 crystals, our DFT code's and VASP's mean charges of an element differed by 0.01 e in the median, and by about 0.3 e at most, in perchlorates, where our DFT code's match a calculation with all the electrons."}, "notes": ["A Bader charge is not an oxidation state: in a salt it's usually smaller, and in an alloy it also counts how the atoms share the space.", "Our own script averages the atoms' charges, and gives any maximum of the density on a bond between two like atoms of a non-metal or metalloid to those atoms.", "Electrons between the atoms, as in an electride, count as an atom's unless the density has a maximum there.", "The values leave out spin–orbit coupling."], "structure": {"cell": {"a": 5.405, "c": 4.391}, "sites": [["Sr", "1a", 0, 0, 0], ["Pd", "2c", "1/3", "2/3", 0], ["Pt", "3g", 0.5, 0, 0.5]], "relaxed_in": "r²SCAN", "starting_structure": "a calculated one from the Open Quantum Materials Database"}, "values": {"mean_charges_e": {"Sr": 1.47, "Pd": -0.13, "Pt": -0.4}, "mean_basin_volumes_Å3": {"Sr": 17.2, "Pd": 16.6, "Pt": 20.2}}, "ground_state": {"method": "r²SCAN", "program": "our DFT code", "energy_above_hull_meV_per_atom": 0, "magnetic_order": "none"}, "run_times": {"this_property": ["Our DFT code, r²SCAN single point with Bader charges (6 atoms, 891 k-points): 15 s on 4 vCPUs (AMD EPYC)."]}}